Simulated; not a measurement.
{"property": "how strain changes a hop's barrier", "host": "zinc-blende GaAs", "formula": "GaAs", "defect": "an interstitial Cl", "symbol": "Cl_i", "method": "Plane-wave PAW DFT, in a supercell of 256 sites with one k-point away from Γ, Gaussian smearing of 0.01 eV and no symmetry, at 0 K and without vibrations, dispersion or spin–orbit coupling. The starts are the lowest form and the highest saddle of the lowest path for long-range travel that a search with elastic bands had found in r²SCAN, without strain and with an older build. r²SCAN relaxed the atoms to 0.005 eV/Å without strain, and to 0.01 at each strain of the series. The saddle, to twice those forces, came from a minimum-mode search that tested its curvature and order once but not its ends, and was mostly followed by relaxations across that mode and our own Newton steps along it. HSE06 and PBEsol each moved the atoms again, without strain. Each method has its own lattice and elastic constants, and its cutoff's middle is 450 eV in r²SCAN, 390 eV in HSE06 and 390 eV in PBEsol. Each relaxed cell was searched for lower electronic states. A strained one starts from the unstrained structure and magnetic order, so another form may come lower under strain. Dipoles come from the stress less the perfect supercell's, averaged over the defect's own symmetry. Charged formation energies have Kumagai and Oba's correction, with r²SCAN's static permittivity and its slope in the strain. Their dipoles take the band edge's own slope, in place of the program's estimated offset. A barrier is a plain difference of energies.", "known_error": "This kind missed its check against measurements. The main methods missed five measured migration volumes, all small, by 93% of their mean size on average. Only one was in a host with a gap, germanium, where r²SCAN has the right sign but over twice the size. No saddle's anisotropy was checked. A migration volume can depend on the supercell's size, mostly in oxides and Ge. In r²SCAN a larger supercell changed 13 of 77 migration volumes by over 10% and 0.5 Å³, with a median of 19% among those. Ten of them were among the 32 in oxides, and two among the five in Ge.", "definitions": "Strain and stress are positive in tension. The conventional cell's a lies along x and its b in the plane of x and y, and tensors are listed as xx, yy, zz, yz, xz and xy. The elastic dipole is minus the formation energy's slope in the strain, with the atoms' chemical potentials fixed. The relaxation volume is that energy's slope in the pressure, where 1 Å³ is 6.24 meV/GPa. It's the crystal's change of volume at a fixed number of sites. An atom's listed neighbours are only its nearest, and may leave out bonds that are over about a tenth longer. A charged defect's values depend on where its electrons go, and have the Fermi level tied to the valence band's top unless they name the conduction band. Where a strain splits either edge, dipoles and slopes take its mean. The barrier is the saddle's energy over the lowest form's, which needn't lie beside it, and leaves out the defect's formation. The migration dipole is the saddle's less the mean over the lowest form's orientations, and a positive migration volume means that pressure raises the barrier. Under biaxial strain the crystal is a film on the named plane with a free face, and under uniaxial stress a bar along the named direction with free sides, both by linear elasticity. Slopes are for the printed orientation under each equivalent plane or direction. The series takes at each sign the one that lowers the energy most, as if the defect could turn, and does so for the form and the saddle separately, so it gives the easiest copy of this hop, which needn't be enough for long-range travel. The barrier's slopes hold only while a strain splits the lowest form's orientations by less than kT.", "notes": ["This charge needn't be the stable one at a given Fermi level."], "host_crystal": {"space_group": "F-43m", "a_b_c_Å": {"r²SCAN": [5.668, 5.668, 5.668], "HSE06": [5.684, 5.684, 5.684], "PBEsol": [5.659, 5.659, 5.659]}, "volume_per_atom_Å3": {"r²SCAN": 22.76, "HSE06": 22.95, "PBEsol": 22.66}, "bulk_modulus_GPa": {"r²SCAN": 72, "HSE06": 72, "PBEsol": 69}, "elastic_constants_in_r²SCAN_GPa": {"C11": 117, "C12": 50, "C44": 60}, "band_gap_eV": {"r²SCAN": 0.96, "HSE06": 1.28, "PBEsol": 0.43}, "gap_under_pressure_meV_per_GPa": {"r²SCAN": 110.7, "HSE06": 117.0, "PBEsol": 107.0}}, "lowest_form": {"charge": -1, "net_spin_μB": 0, "structure_in_r²SCAN": {"point_group_within_0.04_Å": "-43m", "in_words": "One Cl lies between the sites, with 4 Ga at 2.48 Å and 6 As at 2.98 Å.", "nearest_atoms_Å": ["Cl 0.00 0.00 0.00", "Ga -1.43 -1.43 -1.43", "Ga 1.43 1.43 -1.43", "Ga 1.43 -1.43 1.43", "Ga -1.43 1.43 1.43", "As 0.00 0.00 2.98", "As 0.00 0.00 -2.98", "As 0.00 -2.98 0.00", "As 2.98 0.00 0.00", "As -2.98 0.00 0.00", "As 0.00 2.98 0.00"]}, "Bader_charges_and_volumes_in_r²SCAN": "Cl -0.75 e and 18.6 Å³; the perfect host's As -0.77 e and 28.9 Å³; the perfect host's Ga +0.77 e and 16.6 Å³", "elastic_dipole_eV": {"r²SCAN": [11.9, 11.9, 11.9, 0.0, 0.0, 0.0], "HSE06": [11.5, 11.5, 11.5, 0.0, 0.0, 0.0], "PBEsol": [10.8, 10.8, 10.8, 0.0, 0.0, 0.0]}, "relaxation_volume_Å3": {"r²SCAN": 26.4, "HSE06": 25.5, "PBEsol": 25.0}, "relaxation_volume_with_the_Fermi_level_at_the_conduction_band_Å3": {"r²SCAN": 8.6, "HSE06": 6.8, "PBEsol": 7.9}}, "saddle": {"charge": -1, "net_spin_μB": 0, "structure_in_r²SCAN": {"point_group_within_0.04_Å": "m", "in_words": "One Cl lies between the sites, with 1 Ga at 2.26 Å and 1 Ga at 2.58 Å. One Ga has 1 Cl at 2.26 Å and 3 As at 2.43 to 2.46 Å, and lies 0.66 Å from a site of Ga, which in the perfect crystal has 4 neighbours at a mean 2.45 Å. The host's other largest moves are As by 0.76 Å, As by 0.33 Å and As by 0.33 Å.", "nearest_atoms_Å": ["Ga -0.79 0.19 0.79", "Cl 0.79 -0.19 -0.79", "As -1.86 2.09 1.86", "As 0.93 -0.93 2.15", "As -2.15 -0.93 -0.93", "Ga 2.47 0.79 -2.48", "As 1.34 2.62 -1.34"]}, "Bader_charges_and_volumes_in_r²SCAN": "Cl -0.72 e and 20.9 Å³; Ga +0.89 e and 16.5 Å³", "elastic_dipole_eV": {"r²SCAN": [13.0, 13.8, 13.0, -5.2, -2.3, 5.2], "HSE06": [12.5, 13.1, 12.5, -5.0, -2.2, 5.0], "PBEsol": [11.8, 12.7, 11.8, -4.5, -2.3, 4.5]}, "relaxation_volume_Å3": {"r²SCAN": 29.3, "HSE06": 28.3, "PBEsol": 28.0}, "relaxation_volume_with_the_Fermi_level_at_the_conduction_band_Å3": {"r²SCAN": 11.6, "HSE06": 9.6, "PBEsol": 10.9}}, "hop": {"largest_moves_between_its_ends": "Cl by (-0.4, 1.6, 0.4) Å and As by (0.9, 0.8, -0.9) Å", "barrier_eV": {"r²SCAN": 0.82, "HSE06": 0.86, "PBEsol": 0.78}, "migration_dipole_eV": {"r²SCAN": [1.1, 1.9, 1.1, -5.2, -2.3, 5.2], "HSE06": [1.1, 1.6, 1.1, -5.0, -2.2, 5.0], "PBEsol": [1.0, 1.9, 1.0, -4.5, -2.3, 4.5]}, "migration_volume_Å3": {"r²SCAN": 3.0, "HSE06": 2.8, "PBEsol": 3.0}, "slopes_of_the_barrier": {"meV_per_%_of_biaxial_strain": {"(0 0 1), (1 0 0)": {"r²SCAN": -20, "HSE06": -18, "PBEsol": -20}, "(0 1 0)": {"r²SCAN": -5, "HSE06": -8, "PBEsol": -4}}, "meV_per_%_of_strain_under_uniaxial_stress": {"[1 1 0], [0 1 -1]": {"r²SCAN": -63, "HSE06": -60, "PBEsol": -55}, "[1 -1 0], [0 1 1]": {"r²SCAN": 43, "HSE06": 43, "PBEsol": 36}, "[1 0 -1]": {"r²SCAN": -26, "HSE06": -26, "PBEsol": -25}, "[1 0 1]": {"r²SCAN": 21, "HSE06": 19, "PBEsol": 21}}}, "classical_rates_with_an_assumed_prefactor_of_1e13_per_s": {"at_400_°C": {"log10_of_hops_per_s": {"r²SCAN": 6.9, "HSE06": 6.5, "PBEsol": 7.2}, "factor_at_1_GPa_of_pressure": {"r²SCAN": 0.73, "HSE06": 0.74, "PBEsol": 0.72}, "range_of_the_methods_in_decades": 0.6}}}, "agreement_of_the_methods": "Each of the defect's volumes and slopes has 3 methods. Of the 10 that aren't close to zero, they agree on every sign, and their range is a median 12% of the largest size.", "series_in_r²SCAN": {"hydrostatic_pressure": {"volume_change_%": [-1.5, 0.0, 1.5], "pressure_GPa": [1.13, 0.0, -1.05], "lowest_form": {"mean_distance_from_Cl_to_its_4_nearest_Ga_Å": [2.473, 2.483, 2.494]}, "saddle": {"mean_distance_from_Cl_to_its_1_nearest_Ga_Å": [2.248, 2.256, 2.263]}, "barrier_eV": [0.838, 0.818, 0.797]}, "biaxial_strain_on_(0 0 1)_unless_another_is_named": {"strain_%": [-2.0, -1.0, 0.0, 1.0, 2.0], "stress_GPa": [-2.68, -1.29, 0.0, 1.2, 2.31], "volume_change_per_unit_strain": 1.15, "lowest_form": {"mean_distance_from_Cl_to_its_4_nearest_Ga_Å": [2.469, 2.476, 2.483, 2.491, 2.499]}, "saddle": {"plane": ["(0 1 0)", "(0 1 0)", null, "(0 0 1)", "(0 0 1)"], "mean_distance_from_Cl_to_its_1_nearest_Ga_Å": [2.234, 2.246, 2.256, 2.258, 2.259]}, "barrier_eV": [0.805, 0.818, 0.818, 0.793, 0.76]}, "uniaxial_stress_along_[1 1 0]_unless_another_is_named": {"strain_%": [-1.0, 0.0, 1.0], "stress_GPa": [-1.26, 0.0, 1.19], "volume_change_per_unit_strain": 0.56, "lowest_form": {"mean_distance_from_Cl_to_its_4_nearest_Ga_Å": [2.48, 2.483, 2.487]}, "saddle": {"direction": ["[1 -1 0]", null, "[1 1 0]"], "mean_distance_from_Cl_to_its_1_nearest_Ga_Å": [2.249, 2.256, 2.25]}, "barrier_eV": [0.774, 0.818, 0.75]}}, "run_times": ["r²SCAN relaxation and search for lower states of the perfect supercell, in the DFT code (256 atoms): 281 s on 32 vCPUs (AMD EPYC).", "r²SCAN relaxation and search for lower states, in the DFT code (257 atoms): 329 s on 32 vCPUs (AMD EPYC).", "r²SCAN relaxations and searches for lower states under strain of the perfect supercell, in the DFT code, 5 runs (256 atoms): 476 to 864 s each on 32 vCPUs (AMD EPYC).", "r²SCAN relaxations and searches for lower states under strain, in the DFT code (257 atoms): 3,972 s on 32 vCPUs (AMD EPYC 9755).", "r²SCAN saddle search and search for lower states, in the DFT code (257 atoms): 2,260 s on 32 vCPUs (Intel Xeon).", "r²SCAN saddle searches and searches for lower states under strain, in the DFT code (257 atoms): 3,277 s on 32 vCPUs (Intel Xeon).", "HSE06 relaxation and search for lower states of the perfect supercell, in the DFT code (256 atoms): 90 s on one H200.", "HSE06 relaxation and search for lower states, in the DFT code (257 atoms): 89 s on one H100.", "HSE06 saddle search and search for lower states, in the DFT code (257 atoms): 106 s on one H100.", "PBEsol relaxation and search for lower states of the perfect supercell, in the DFT code (256 atoms): 171 s on 32 vCPUs (AMD EPYC).", "PBEsol relaxation and search for lower states, in the DFT code (257 atoms): 336 s on 32 vCPUs (AMD EPYC 9755).", "PBEsol saddle search and search for lower states, in the DFT code (257 atoms): 486 s on 32 vCPUs (AMD EPYC 9755)."]}